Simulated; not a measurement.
{"formula": "Np2O5Cl4", "space_group": "P-1", "property": "Mössbauer parameters", "of": {"nucleus": "237Np"}, "method": {"name": "r²SCAN+rVV10", "program": "dft", "known_error": "In our tests its isomer shifts missed 6 measured ones by 6 mm/s on average, of a range of 92."}, "notes": ["The parameters are for atoms at rest. They are calculated with harder PAW data than usual. Velocities are for the γ ray of 59.54 keV. The coupling is eQVzz, for the ground level's tabulated quadrupole moment Q of +3886 mb (Stone, IAEA, INDC(NDS)-0833, 2021).", "The isomer shift is against NpAl₂, from the density at the nucleus by a straight line that is fitted to the measured shifts of 6 sites. So few sites, of which only one is in a metal, make the known error itself unsure. The one of Np(VI) was missed by 16 mm/s when it was left out of the fit. We haven't compared this nucleus's calculated couplings with measured ones.", "Spin–orbit coupling is left out, which can move the gradients at and beside Np. In our tests it moved some heavy elements' by next to nothing, and Bi's in Bi₂Se₃ by over half.", "The remaining notes are on the crystal's structure and ground state.", "Where empty 5f levels set the gap, that in r²SCAN+rVV10 can be far narrower than a hybrid functional's, and we haven't tested it against measurement.", "With spin–orbit coupling a gap in r²SCAN+rVV10 is usually too narrow, so it needn't be nearer the real one than the gap without."], "caution": "The crystal's structure or ground state is in some doubt; see the notes after the results.", "values": {"sites": {"Np": {"isomer_shift_mm_per_s": -64, "quadrupole_coupling_mm_per_s": 244.24, "Vzz_1e21_V_per_m2": 125, "asymmetry": 0.16, "Vzz_axis": "towards a neighbouring O"}}}, "structure": {"cell": {"a": 5.128, "b": 6.628, "c": 7.659, "alpha": 71.84, "beta": 77.55, "gamma": 85.03}, "sites": [["Np", "2i", 0.091, 0.8927, 0.2639], ["O", "1a", 0, 0, 0], ["O", "2i", 0.194, 0.2585, 0.6407], ["O", "2i", 0.3741, 0.047, 0.191], ["Cl", "2i", 0.1864, 0.792, 0.616], ["Cl", "2i", 0.3479, 0.5813, 0.1893]], "relaxed_in": "r²SCAN+rVV10", "starting_structure": "a calculated one from the Alexandria database"}, "ground_state": {"method": "r²SCAN+rVV10", "program": "dft", "energy_above_hull_meV_per_atom": 104, "magnetic_order": "none"}, "notes_on_the_results": {"notes": ["The remaining notes are on the crystal's structure and ground state.", "The crystal's relaxation moved far from the starting structure."]}, "run_times": {"this_property": ["r²SCAN+rVV10 single point with electric field gradients (11 atoms, 180 k-points, 800 eV cutoff): 66 s on 16 vCPUs (Intel Xeon)."]}}